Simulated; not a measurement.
{"formula": "RuTe2", "space_group": "Pnnm", "property": "electric field gradients and quadrupole couplings", "method": {"name": "r²SCAN", "program": "dft", "known_error": "In our tests on 74 crystals, 83 quadrupole couplings of various elements lay typically 10% from the measured ones, and within 25% four times in five, though small ones can be far off."}, "notes": ["The gradients are for atoms at rest. Vzz is the tensor's principal value of largest size. A coupling is the size of eQVzz/h, for the isotope's tabulated quadrupole moment Q (Stone, IAEA, INDC(NDS)-0833, 2021).", "Spin–orbit coupling is left out, which can move the gradients at and beside Te. In our tests it moved some heavy elements' by next to nothing, and Bi's in Bi₂Se₃ by over half."], "caution": "The crystal's structure or ground state is in some doubt; see the notes after the results.", "values": {"sites": {"Ru": {"Vzz_1e21_V_per_m2": -4.13, "asymmetry": 0.6, "Vzz_axis": "along c", "isotope": "101Ru", "quadrupole_coupling_size_MHz": 46.0, "highest_NQR_line_MHz": 13.0}, "Te": {"Vzz_1e21_V_per_m2": 34.1, "asymmetry": 0.38}}}, "structure": {"cell": {"a": 5.334, "b": 6.441, "c": 4.039}, "sites": [["Ru", "2a", 0, 0, 0], ["Te", "4g", 0.2196, 0.3671, 0]], "relaxed_in": "r²SCAN", "starting_structure": "a measured one from the Crystallography Open Database"}, "ground_state": {"method": "r²SCAN", "program": "dft", "energy_above_hull_meV_per_atom": 0, "magnetic_order": "none"}, "notes_on_the_results": {"notes": ["By Löwdin's projections, Ru's d orbitals hold 7.59 electrons, and dxy + dx²−y² − (dxz + dyz)/2 − dz² is −0.05, with z along the axis of Vzz. These counts move charge from anions to cations, so they compare only between sites with like neighbours, and to about 0.03 electron. A positive imbalance makes Vzz more positive, but uneven p orbitals, which aren't counted, often outweigh it.", "The remaining notes are on the crystal's structure and ground state.", "Without spin–orbit coupling, a narrow gap in r²SCAN of a compound of Sb, Te, Hg or Tl can be too wide as well as too narrow."]}, "run_times": {"this_property": ["r²SCAN single point with electric field gradients (6 atoms, 280 k-points): 11 s on 4 vCPUs (AMD EPYC).", "r²SCAN single point (6 atoms, 280 k-points): 19 s on 4 vCPUs (AMD EPYC).", "Together these used 2.0 vCPU-minutes."]}}